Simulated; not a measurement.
{"formula": "YScMo2", "space_group": "P4mm", "property": "relaxed structure and formation energy", "method": {"name": "r²SCAN", "program": "dft", "known_error": "On alloys and other crystals with few anions or none in our tests, it missed measured formation enthalpies by 0.05 eV per atom and volumes by 1.5% on average. Its competing phases and elements may have used any of our builds. Put on one zero, their energies agreed within 0.13 meV per atom in nine of ten, but about one magnetic run in fifty ended in another state."}, "notes": ["A learned potential took the relaxation's first steps, and DFT finished it. No distortion of lower symmetry was looked for, except any that an order of spins or orbitals brings, so the crystal may be unstable against one.", "The hull is built from a list of measured and predicted phases of these elements, in the same method. Most of those were relaxed by a learned potential and then loosely by DFT, which in a few left the potential's cell as it was.", "In our tests the cohesive energies of 22 transition metals missed by 0.4 eV per atom on average, and a compound carries its elements' errors in proportion.", "The states at the Fermi level are averaged over about 0.1 eV.", "A label such as Mo1 counts that element's sites, in the structure's order.", "Our list of phases has no other structure of this formula, so none was compared."], "structure": {"cell": {"a": 3.257, "c": 7.991}, "sites": [["Y", "1a", 0, 0, 0], ["Sc", "1b", 0.5, 0.5, 0.3581], ["Mo", "1a", 0, 0, 0.5769], ["Mo", "1b", 0.5, 0.5, 0.7449]], "relaxed_in": "r²SCAN", "before_relaxation": {"source": "a calculated one from the Alexandria database", "space_group": "P4mm", "cell": {"a": 3.262, "c": 7.961}, "sites": [["Y", "1a", 0, 0, 0], ["Sc", "1b", 0.5, 0.5, 0.3548], ["Mo", "1a", 0, 0, 0.5733], ["Mo", "1b", 0.5, 0.5, 0.7454]]}}, "values": {"formation_energy_eV_per_atom": 0.113, "energy_above_hull_meV_per_atom": 113, "cohesive_energy_eV_per_atom": 4.74, "band_gap_eV": 0.0, "states_at_fermi_level_per_eV_per_atom": 0.87, "unenhanced_sommerfeld_coefficient_mJ_per_K2_per_mol_of_atoms": 2.05, "density_g_per_cm3": 6.38, "volume_Å3_per_atom": 21.19, "magnetic_order": "none", "dimensions_of_bonding": 3, "is_polar": true, "nearest_neighbours_Å": {"Mo–Mo": 2.67, "Sc–Mo": 2.89, "Y–Mo": 3.08}, "neighbours": {"Y": "5 Mo (4 at 3.08 and 1 at 3.38 Å), 4 Y at 3.26 Å and 4 Sc at 3.67 Å", "Sc": "5 Mo (4 at 2.89 and 1 at 3.09 Å), 4 Sc at 3.26 Å and 4 Y at 3.67 Å", "Mo1": "8 Mo (4 at 2.67 and 4 at 3.26 Å), 4 Sc at 2.89 Å and 1 Y at 3.38 Å", "Mo2": "8 Mo (4 at 2.67 and 4 at 3.26 Å), 4 Y at 3.08 Å and 1 Sc at 3.09 Å"}, "lowest_mixture_of_other_formulas": [{"formula": "Mo", "share_of_atoms": 0.5}, {"formula": "Sc", "share_of_atoms": 0.25}, {"formula": "Y", "share_of_atoms": 0.25}], "energy_above_that_mixture_meV_per_atom": 113}, "notes_on_the_results": {"notes": ["The formation energy is relative to hcp Y (ferromagnetic in r²SCAN, unlike the real metal; the moments lower that metal by about 40 meV per Y atom), hcp Sc (ferromagnetic in r²SCAN, unlike the real metal; the moments lower that metal by about 40 meV per Sc atom) and bcc Mo.", "No lower state came from starting with parallel or opposed spins."]}, "run_times": {"relaxation_and_ground_state": ["The learned potential PET-MAD, first guess at the structure, which DFT may not use (4 atoms): 12 s on 4 vCPUs (AMD EPYC).", "r²SCAN single point, 18 runs: from 6 s (4 atoms, 384 k-points, light settings) to 30 s (8 atoms, 256 k-points, spin-polarised, light settings) on 4 vCPUs (AMD EPYC), summing to 3.7 min.", "r²SCAN relaxation (4 atoms, 432 k-points, 7 steps): 15 s on 4 vCPUs (AMD EPYC).", "r²SCAN relaxation (4 atoms, 2,400 k-points, 5 steps): 13 s on 16 vCPUs (AMD EPYC).", "r²SCAN single point with band energies (4 atoms, 576 k-points, bands at 228 k-points): 15 s on 4 vCPUs (AMD EPYC).", "Together these used 21 vCPU-minutes."]}}